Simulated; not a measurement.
{"formula": "RbAuF4", "space_group": "I4/mcm", "property": "Seebeck coefficient against doping and temperature", "of": {"carriers": "electrons"}, "method": {"name": "Boltzmann equation at a constant relaxation time, on HSE06's bands with spin–orbit coupling, as our own script fitted them to its levels and r²SCAN's", "program": "The DFT code and BoltzTraP2 26.3.1", "known_error": "In our only tests with gaps over 1 eV in r²SCAN, on three oxides and TiCoSb, whose gaps reach 2.2 eV, it fell short of all 14 measured coefficients, typically by a third."}, "notes": ["BoltzTraP2 interpolated the bands from 46 k-points that symmetry leaves distinct, and misses further points near the edges by about 1 meV.", "Each mass is that of one parabolic band with as many electrons and the same conductivity or Seebeck coefficient.", "The values without an axis are for grains of all orientations side by side.", "While one sign of carrier conducts, the coefficient depends on how the relaxation time changes with energy, and not on its length. The second set of values has scattering in proportion to the density of states, which in doped crystals missed measurements by more, nearly always falling short, and sometimes had the wrong sign.", "Doping only moves the Fermi level in the static crystal's bands, which is crude at 10²¹ per cm³. Phonon drag and polarons are left out, and whether the crystal can be so doped or so heated isn't calculated.", "The remaining notes are on the crystal's structure and ground state.", "In our tests on compounds of Rh, Ir, Pd, Pt or Au with oxygen or a halogen, the gap in r²SCAN was typically 30 to 50% narrower than HSE06's, which may itself be too wide.", "With spin–orbit coupling a gap in r²SCAN is usually too narrow, so it needn't be nearer the real one than the gap without."], "caution": "Some of these results are doubtful; see the notes after them.", "structure": {"cell": {"a": 6.169, "c": 11.95}, "sites": [["Rb", "4a", 0, 0, 0.25], ["Au", "4d", 0, 0.5, 0], ["F", "16l", 0.1577, 0.6577, 0.1135]], "relaxed_in": "r²SCAN", "starting_structure": "a measured one from the Crystallography Open Database"}, "values": {"net_doping_per_cm3": [1e+18, 1e+19, 1e+20, 1e+21], "seebeck_coefficient_microvolt_per_K": {"300 K": [-717, -519, -322, -134], "600 K": [-782, -584, -386, -187], "900 K": [-807, -609, -410, -209]}, "seebeck_coefficient_with_scattering_by_density_of_states_microvolt_per_K": {"300 K": [-658, -459, -264, -81], "600 K": [-740, -541, -343, -146], "900 K": [-776, -578, -379, -178]}, "seebeck_coefficient_by_axis_microvolt_per_K": {"a": {"300 K": [-714, -516, -319, -128], "600 K": [-776, -578, -379, -180], "900 K": [-801, -602, -404, -203]}, "c": {"300 K": [-720, -521, -325, -137], "600 K": [-787, -588, -390, -192], "900 K": [-811, -613, -414, -213]}}, "conductivity_over_relaxation_time_1e18_per_ohm_m_s": {"300 K": [0.0059, 0.059, 0.58, 4.8], "600 K": [0.003, 0.03, 0.29, 2.6], "900 K": [0.0018, 0.018, 0.18, 1.6]}, "conductivity_over_relaxation_time_by_axis_1e18_per_ohm_m_s": {"a": {"300 K": [0.0037, 0.037, 0.36, 3.0], "600 K": [0.0018, 0.018, 0.17, 1.5], "900 K": [0.0011, 0.011, 0.11, 0.95]}, "c": {"300 K": [0.01, 0.1, 1.0, 8.5], "600 K": [0.0053, 0.053, 0.52, 4.6], "900 K": [0.0034, 0.034, 0.33, 3.0]}}, "fermi_level_above_the_conduction_band_bottom_eV": {"300 K": [-0.16, -0.1, -0.04, 0.04], "600 K": [-0.38, -0.27, -0.15, -0.02], "900 K": [-0.63, -0.45, -0.27, -0.09]}, "conductivity_mass_in_electron_masses": {"300 K": [4.8, 4.8, 4.9, 5.9], "600 K": [9.5, 9.5, 9.7, 11], "900 K": [15, 15, 16, 17]}, "seebeck_mass_in_electron_masses": {"300 K": [5.7, 5.7, 5.6, 5.2], "600 K": [4.7, 4.7, 4.7, 4.3], "900 K": [3.8, 3.8, 3.8, 3.5]}, "highest_power_factor_over_relaxation_time_1e10_W_per_m_K2_s": {"300 K": 9.5, "600 K": 9.0, "900 K": 7.2}, "doping_at_that_power_factor_per_cm3": {"300 K": 5e+20, "600 K": 9e+20, "900 K": 1e+21}, "seebeck_coefficient_at_that_power_factor_microvolt_per_K": {"300 K": -182, "600 K": -201, "900 K": -209}, "gap_of_these_bands_eV": 4.61}, "ground_state": {"method": "r²SCAN", "program": "dft", "energy_above_hull_meV_per_atom": 0, "magnetic_order": "none"}, "notes_on_the_results": {"notes": ["The bands are r²SCAN's, corrected by a fit to HSE06's own levels at 37 k-points. Near the edges the fit misses a point that is left out of it by about 1 meV, on average.", "The bands have a gap of 4.61 eV, against a gap of 2.91 eV in r²SCAN with spin–orbit coupling.", "Within 0.3 eV of their bottom, the conduction bands have minima at the zone-boundary point k = (0.5, 0.5, 0) (2 valleys). Here k is in the reciprocal axes of the conventional cell. Valleys with a barrier of under 15 meV between them count as one.", "The highest power factor is sought among the dopings of 10¹⁷ to 10²¹ per cm³ that give the coefficient the carriers' own sign, and leave the Fermi level within 0.5 eV of the gap. At 900 K it is still rising at one of those limits."]}, "run_times": {"this_property": ["r²SCAN+SOC single point with band energies, 3 runs (12 atoms, 36 k-points): from 5 s (bands at 8 k-points) to 16 s (bands at 39 k-points) on 16 vCPUs (AMD EPYC), summing to 32 s.", "r²SCAN+SOC single point with band energies (12 atoms, 36 k-points, bands at 5 k-points): 16 s on 4 vCPUs (AMD EPYC).", "Gaussian-process model of a hybrid's correction to the bands, 3 runs: 1 s each on 4 vCPUs (AMD EPYC), summing to 3 s.", "HSE06+SOC single point with band energies, 2 runs (12 atoms, 16 k-points, light settings): 54 s (bands at 14 k-points) and 80 s (bands at 18 k-points) on 16 vCPUs (AMD EPYC).", "BoltzTraP2, band interpolation and Boltzmann transport (12 atoms, 8 bands, 46 irreducible k-points): 5 s on 4 vCPUs (AMD EPYC).", "BoltzTraP2, band interpolation and search for valleys (12 atoms, 8 bands, 46 irreducible k-points): 2 s on 4 vCPUs (AMD EPYC).", "Together these used 46 vCPU-minutes."]}}